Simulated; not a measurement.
{"series": "Knocking atoms off bare MgO(100), then modified (O replaced by 2 Cl: 4 in the cell, or 2.8 per nm²), along the normal", "what_changes": "the kicked atoms", "about": "These values are gathered from the members' own records, and the series may have further members that aren't given here. A pair of members is compared in the methods that have both. The methods disagree on it if two put it in opposite orders, each by more than any stated margin, and it's otherwise too close to tell if one is within that margin. Signs are counted likewise. A percentage is null where the mean size is within the margin. Agreement between methods doesn't show that they're right.", "quantities": [{"quantity": "the least kick that takes it off, in eV", "methods_and_checks": ["Molecular dynamics in r²SCAN in VASP, on few k-points, with each threshold found to within 3%. Where surfaces are compared, each has one site, chosen for its few bonds to the host, and beside a foreign atom if any is. It needn't be the easiest site. A group's atoms all get the same velocity, and the threshold for a recoil of just one of them could be quite different. A sample was searched again in other functionals. Three thresholds in r²SCAN were checked against electron-beam damage. A threshold's largest part is the energy to free an atom, which was checked by 24 elements' cohesive energies, without zero-point or spin–orbit terms. In r²SCAN those are a mean of 0.36 eV (6%) off, and the differences between elements 0.51 eV (25%), of which 94% have the right sign. The three thresholds meet the marks that were set beforehand, and those differences miss theirs, of 20%. Neither check has a surface of this sort, so it's unchecked."], "members": [{"member": "Mg from atom 73, with 4 bonds to Cl and O", "r²SCAN": 10.6}, {"member": "MgCl from atom 73, with 4 bonds to Cl, Mg and O", "note": "MgCl₂ leaves. Its own record lists doubts.", "r²SCAN": 12.5}]}, {"quantity": "the frozen removal energy, in eV", "methods_and_checks": ["In VASP, on few k-points. The energy to take the kicked atoms far away with every atom frozen, theirs and the slab's, as single points on the r²SCAN structure. The slab and the free atoms are each neutral, and each the lowest that a few starting spins led to. The other methods start from r²SCAN's electronic states, and only rVV10 has long-range dispersion. Nothing relaxes, so it's more than a desorption energy. It can't be measured."], "members": [{"member": "Mg from atom 73, with 4 bonds to Cl and O", "r²SCAN": 9.84, "r²SCAN+rVV10": 9.94, "PBEsol": 9.3, "RPBE": 8.42, "HSE06": 9.92}, {"member": "MgCl from atom 73, with 4 bonds to Cl, Mg and O", "note": "Its own record lists doubts.", "r²SCAN": 7.14, "r²SCAN+rVV10": 7.35, "PBEsol": 6.85, "RPBE": 5.95, "HSE06": 7.1}], "agreement": {"margin": 0.1, "all methods": {"on_each_member's_sign": {"agree": 2, "disagree": 0}, "on_each_pair's_order": {"agree": 1, "disagree": 0}}, "r²SCAN+rVV10 against r²SCAN": {"on_each_member's_sign": {"agree": 2, "disagree": 0}, "on_each_pair's_order": {"agree": 1, "disagree": 0}, "mean_difference": 0.155, "mean_absolute_difference_as_percent_of_the_mean_size": 1.8, "mean_absolute_difference_in_changes_between_members_as_percent_of_their_mean_size": 4.1}, "PBEsol against r²SCAN": {"on_each_member's_sign": {"agree": 2, "disagree": 0}, "on_each_pair's_order": {"agree": 1, "disagree": 0}, "mean_difference": -0.415, "mean_absolute_difference_as_percent_of_the_mean_size": 4.9, "mean_absolute_difference_in_changes_between_members_as_percent_of_their_mean_size": 9.3}, "RPBE against r²SCAN": {"on_each_member's_sign": {"agree": 2, "disagree": 0}, "on_each_pair's_order": {"agree": 1, "disagree": 0}, "mean_difference": -1.3, "mean_absolute_difference_as_percent_of_the_mean_size": 15.4, "mean_absolute_difference_in_changes_between_members_as_percent_of_their_mean_size": 8.5}, "HSE06 against r²SCAN": {"on_each_member's_sign": {"agree": 2, "disagree": 0}, "on_each_pair's_order": {"agree": 1, "disagree": 0}, "mean_difference": 0.02, "mean_absolute_difference_as_percent_of_the_mean_size": 0.7, "mean_absolute_difference_in_changes_between_members_as_percent_of_their_mean_size": 4.4}}}]}